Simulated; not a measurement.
{"formula": "Rb2CaPu3O12", "space_group": "C2", "property": "magnetic ground state among collinear orders", "method": {"name": "r²SCAN", "program": "dft", "known_error": "On compounds of Ce, Yb and the actinides in our tests, it told rightly whether a magnet has a net moment or is an antiferromagnet in 29 of 41, and gave moments to 30 of 43 that have no magnetic order."}, "notes": ["The moments are spins alone, and a site's is that within a sphere whose radius is about 0.4 of its atom's shortest bond.", "A label such as Pu2 counts that element's sites, in the structure's order.", "The values with spin–orbit coupling rest on a further run, with no atom moved and the spins started along c. All the others leave it out. A small change in an actinide's spin doesn't show that the coupling matters little.", "A partly filled 5f shell has several states in r²SCAN, and a calculation can end in one that is up to 0.1 eV per atom above the lowest, with another gap and another ranking of the magnetic orders. An order of the 5f electrons can distort a crystal far more here than it really does: in our tests it strained a cubic one by 3.5%.", "The moments on plutonium are the spins alone, without the orbital moment, which opposes the spin and is usually as large or larger. The real moments on plutonium, and their order, may be quite different, or they may vanish.", "r²SCAN puts the filled 5f levels of plutonium too high and the empty ones too low, so the real gap may be much wider than r²SCAN's, as it was by 1.5 to 2 eV in our tests of three dioxides.", "With spin–orbit coupling a gap in r²SCAN is usually too narrow, so it needn't be nearer the real one than the gap without."], "caution": "Some of these results are doubtful; see the notes after them.", "values": {"magnetic_order": "antiferromagnetic", "kind_of_order_is_decided_in_this_method": true, "net_moment_μB_per_formula_unit": 0.0, "site_moments_μB": {"Pu2": [1.05, -1.05], "Pu1": [1.72, -1.72], "O2": [0.07, -0.07], "O1": [0.09, -0.09], "O5": [0.05, -0.05], "O4": [0.05, -0.05]}, "with_spin_orbit": {"sizes_of_spin_moments_μB": {"Pu": {"from": 0.98, "to": 1.56}}}, "without_it_on_the_same_k_points": {"sizes_of_spin_moments_μB": {"Pu": {"from": 1.05, "to": 1.72}}}, "list_of_orders_from_another_structure_or_filling": [{"order": "spins opposed in 2/3 of the Pu–Pu pairs at 3.98 Å, 1/3 at 6.40 Å and 2/3 at 6.89 Å", "energy_meV_per_magnetic_atom": -1.4}, {"order": "spins opposed in 2/3 of the Pu–Pu pairs at 3.98 Å, 2/3 at 6.40 Å and 2/3 at 6.89 Å", "energy_meV_per_magnetic_atom": -1.4}, {"order": "spins opposed in none of the Pu–Pu pairs at 3.98 Å, all at 6.40 Å and none at 6.89 Å", "energy_meV_per_magnetic_atom": -0.3}, {"order": "parallel spins", "energy_meV_per_magnetic_atom": 0}, {"order": "the ground state's order (spins opposed in 2/3 of the Pu–Pu pairs at 3.98 Å, 1/3 at 6.40 Å and 1/3 at 6.89 Å)", "energy_meV_per_magnetic_atom": 18.6}]}, "structure": {"cell": {"a": 12.863, "b": 8.036, "c": 7.528, "beta": 122.09}, "sites": [["Rb", "4c", 0.1124, 0, 0.3711], ["Ca", "2a", 0, 0.5443, 0], ["Pu", "2b", 0, 0.5485, 0.5], ["Pu", "4c", 0.2489, 0.799, 0.9984], ["O", "4c", 0.0827, 0.5506, 0.3634], ["O", "4c", 0.1167, 0.7532, 0.6936], ["O", "4c", 0.1213, 0.3508, 0.7001], ["O", "4c", 0.135, 0.7636, 0.0751], ["O", "4c", 0.1395, 0.3338, 0.082], ["O", "4c", 0.1949, 0.0489, 0.9394]], "relaxed_in": "r²SCAN", "starting_structure": "a calculated one from the Alexandria database"}, "ground_state": {"method": "r²SCAN", "program": "dft", "energy_above_hull_meV_per_atom": 56}, "notes_on_the_results": {"notes": ["By their coarse meshes of k-points, the list's energies can be several meV off.", "The runs in the list of orders had another structure, spin state or filling of the orbitals than the ground state, so their energies don't measure the coupling of its spins.", "The crystal's relaxation began in space group R-3m with 18 atoms in the primitive cell, and didn't keep that symmetry.", "Spins are parallel out to 3.95 Å, and opposed in all of the Pu1–Pu2 pairs at 3.97 Å and in all of the Pu2–Pu2 pairs at 4.02 Å. The spins form (010) layers 2.0 Å apart, two up and two down. The pairs that O bridges at over 140° are Pu–O–Pu at 3.97 Å (142°) and 4.02 Å (146°), all opposed.", "This is the lowest state found from eight collinear starts. The list's distances and energies, per Pu, are from rougher runs with fewer k-points, on the structure to which parallel spins first relaxed. With the two compared states relaxed and with the full k-points, this state lies 6.1 meV per Pu below parallel spins. The order that is lowest in the list has no final run to set against this one, so the pattern of the opposed spins is in doubt. The list leaves out further states, from +11.7 up.", "This order ends lower than in the list, after a relaxation that strains the crystal by up to 1.1% and shifts atoms by up to 0.36 Å.", "Parallel spins gain 42 meV per Pu by a distortion that changes the crystal's symmetry, to which an opposed order led, and the comparison allows for that. Much of that gain may come from another filling of the f orbitals, and not from the atoms' moves.", "The ground state's band edges weren't searched for again with spin–orbit coupling, so its gap with that may be too wide."]}}